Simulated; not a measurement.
{"formula": "Ni5Sn7", "space_group": "I4mm", "property": "optical response and colour of a metal", "method": {"name": "r²SCAN", "program": "dft", "known_error": "In our tests on 21 metals, its reflectance near 633 nm missed the measured one by 4 percentage points in the median, but by 19 to 28 in copper, TiN and AuAl₂, and in an earlier test by 38 in VN."}, "notes": ["The spectrum is that of independent particles, without local fields or spin–orbit coupling. The free electrons' damping isn't calculated, but taken as 0.1 eV. The transitions between bands are smeared by 0.1 eV, and their lifetimes, which would smooth peaks and dips, are left out.", "A reflectance is a flat surface's at normal incidence, and the colour is that of its mirror reflection in daylight. They and ε are means over polarisations. The film is free-standing and has that mean ε, and the sunlight is AM1.5G. The sphere is far smaller than the wavelength, and a value for a range is a mean over photon energy. The dip is the lowest clear local minimum from 390 to 750 nm, and its place is only rough.", "The lowest plasmon is taken as the first energy at which ε₁ rises through zero with an ε₂ under 2, or under 5 if that zero is sharp. The strongest peak of energy loss can lie far higher. Over 8 eV ε₁ often grazes zero, so the plasmon can be many eV wide, and another zero could have counted. Its energy hasn't been tested against measurement.", "The remaining notes are on the crystal's structure and ground state.", "r²SCAN puts grey tin, the reference for Sn, about 0.1 eV per atom too far below white tin, the metal (against the real difference in Mehl et al., arXiv:2010.07168). So a metal's formation energy can be about 0.1 eV too high for each Sn atom, as our fit to measured intermetallics also finds, with a wide scatter. That changes its energy above the hull only where elemental Sn is a competing phase."], "structure": {"cell": {"a": 8.328, "c": 6.274}, "sites": [["Ni", "2a", 0, 0, 0], ["Ni", "8d", 0.2376, 0, 0.3242], ["Sn", "2a", 0, 0, 0.6017], ["Sn", "4b", 0, 0.5, 0.0919], ["Sn", "8c", 0.215, 0.215, 0.9976]], "relaxed_in": "r²SCAN", "starting_structure": "a calculated one from the Alexandria database"}, "values": {"unscreened_plasma_energy_of_free_electrons_eV": 3.81, "least_unscreened_plasma_energy_over_polarisations_eV": 3.56, "polarisation_of_plasmon_and_onset": "along c", "lowest_plasmon_eV": 15.02, "interband_onset_eV": null, "reflectance_percent": {"450 nm": 49, "550 nm": 53, "633 nm": 55, "650 nm": 56}, "permittivity_at_633_nm": {"ε1": -0.77, "ε2": 21}, "dip_in_reflectance": {"wavelength_nm": 440, "reflectance_percent": 49}, "interband_ε2": {"0.5 eV": 99, "0.75 eV": 67, "1 eV": 45, "1.25 eV": 30, "1.5 eV": 24, "2 eV": 21, "3 eV": 18, "5 eV": 9.1}, "plasmonic_quality_−ε1/ε2_at_633_nm": 0.04, "colour_CIELAB": {"L*": 78, "a*": 1, "b*": 4, "C*": 4}, "sunlight_absorbed_by_an_opaque_piece_percent": 40, "daylight_through_a_10_nm_film_percent": 23, "width_of_hyperbolic_range_eV": 0.0, "absorption_of_a_small_sphere_in_water_um2_per_um3": {"400 to 700 nm": 13, "700 to 1350 nm": 5.0}, "mean_interband_ε2_from_800_to_2500_nm": 49}, "ground_state": {"method": "r²SCAN", "program": "dft", "energy_above_hull_meV_per_atom": 72, "magnetic_order": "none"}, "notes_on_the_results": {"notes": ["The free electrons' plasma energy is 3.81 eV (3.6 across c and 4.3 along c). The plasmon is given for light polarised along c, where the crystal conducts best. That polarisation's ε₁ first rises through zero at 2.33 eV, but with an ε₂ of 17 that is too damped to count as a plasmon. The lowest zero that is sharp, or has little loss, is the plasmon at 15.02 eV.", "Up to 8 eV, the mean ε₂ of the transitions between bands has a local peak of 20 at 3.6 eV. For light polarised along c, the ε₂ of the transitions between bands is already over 1 at 0.3 eV, the lowest energy that is looked at, so no onset is given. A clear window, in which it stays under 1 just above the plasmon, is looked for only where the plasmon lies under 5 eV.", "The absorption of a small sphere of it in water has no strong, clear peak between 0.5 and 5 eV, but rises to 54 μm² per μm³ by 5 eV. The sphere's plasmon needs ε₁ near −3.5 and a small ε₂."]}, "run_times": {"this_property": ["r²SCAN single point with independent-particle optics (12 atoms, 7×7×7 k-mesh, 185 bands, k·p interpolation between the k-points): 4.9 min on 4 vCPUs (Intel Xeon)."]}}